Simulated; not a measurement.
{"formula": "Tl2Zn3TcF12", "space_group": "R-3m", "property": "orbital make-up of the electronic states", "method": {"name": "r²SCAN, with Löwdin's projections of the states", "program": "our DFT code", "known_error": "In our tests on 61 crystals, our DFT code and VASP agreed within 0.05 eV on a centre and 1 point on a share nine times in ten, but another choice of orbitals often changes a share by 10 to 60% of itself, and typically moves a centre by 0.1 eV, or by 0.3 for an early metal's d and 0.7 for a metal's p."}, "notes": ["Our DFT code projects the states on free atoms' orbitals, made orthogonal by Löwdin's method, and our own script averages over energy, so counts and shares are approximate.", "A shell's centre is the mean energy of the middle 80% of its filled states, over all its element's atoms, and its marks are the means around their 10% and 90% points. Its count includes its share of the bonds, so a formally empty shell has one too.", "What a shell has below the lowest energy that is counted, as in the 2s bands of N, O and F, is left out, so its count can be short.", "In our tests against measurement (in arXiv:1505.05245 and arXiv:2007.11150), r²SCAN put the d states of Zn and Cd 1.6 to 3.2 eV too high.", "Energies are from the valence-band top, and states are counted down to −12 eV, or −17 for Tl 6s and Zn 3d. A shell may have gaps between its marks, so its centre is a mean and needn't be a level. Weight in a distant band can pull a mark far out, and the centre too.", "The shares of the highest filled and the lowest empty state are means over any states that are degenerate with them. Those within 0.3 eV can differ, since a flatter band nearby can outweigh that state.", "The rest of the states lies in shells that aren't named, such as most elements' outer s, or in no orbital, as between the atoms. Most metals' empty p shells aren't projected on, so their neighbours' counts and shares take in part of that weight.", "These states are calculated without spin–orbit coupling, which would split Tl 6p.", "The remaining notes are on the crystal's structure and ground state.", "r²SCAN can choose the wrong magnetic order, or give one to a crystal that really has none."], "caution": "The crystal's structure or ground state is in some doubt; see the notes after the results.", "structure": {"cell": {"a": 7.241, "c": 19.036}, "sites": [["Tl", "6c", 0, 0, 0.4082], ["Zn", "9d", 0.5, 0, 0.5], ["Tc", "3a", 0, 0, 0], ["F", "18h", 0.1274, 0.8726, 0.9423], ["F", "18h", 0.1353, 0.8647, 0.1891]], "relaxed_in": "r²SCAN", "starting_structure": "a calculated one from the Alexandria database"}, "values": {"filled_shells": {"Tl 6s": {"electrons_per_atom": 1.9, "centre_eV": -2.96, "lower_mark_eV": -5.1, "upper_mark_eV": -1.5}, "Tl 6p": {"electrons_per_atom": 0.4, "centre_eV": -3.32, "lower_mark_eV": -5.3, "upper_mark_eV": -1.3}, "Zn 3d": {"electrons_per_atom": 9.9, "centre_eV": -3.54, "lower_mark_eV": -5.3, "upper_mark_eV": -1.5}, "Tc 4d": {"electrons_per_atom": 4.5, "centre_eV": -3.19, "lower_mark_eV": -6.6, "upper_mark_eV": 0.0}, "F 2p": {"electrons_per_atom": 5.7, "centre_eV": -3.65, "lower_mark_eV": -5.8, "upper_mark_eV": -1.6}}, "shares_within_0.3_eV_of_the_valence_band_top_percent": {"Tc 4d": 53, "F 2p": 38, "Zn 3d": 7, "the rest": 1}, "shares_within_0.3_eV_of_the_conduction_band_bottom_percent": {"Tc 4d": 82, "F 2p": 16, "Tl 6p": 1, "the rest": 1}, "shares_of_the_highest_filled_state_percent": {"Tc 4d": 60, "F 2p": 36, "Zn 3d": 2, "Tl 6s": 1, "the rest": 1}, "shares_of_the_lowest_empty_state_percent": {"Tc 4d": 79, "F 2p": 14, "Tl 6p": 4, "the rest": 3}, "other_spins_edge_below_the_valence_band_top_eV": 0.04, "other_spins_edge_above_the_conduction_band_bottom_eV": 1.16, "top_and_bottom_have_opposite_spins": true}, "ground_state": {"method": "r²SCAN", "program": "our DFT code", "energy_above_hull_meV_per_atom": 46, "magnetic_order": "ferromagnetic", "kind_of_order_is_decided_in_this_method": false}, "notes_on_the_results": {"notes": ["The remaining notes are on the crystal's structure and ground state.", "The magnetic order is undecided, since the lowest states are too close to rank with confidence. The spins lie 7.2 Å or more apart and hardly couple, so they would be paramagnetic at all but the lowest temperatures.", "Without a U, the gap in r²SCAN of a compound with moments on an open d shell can be several times too narrow."]}, "run_times": {"this_property": ["Our DFT code, r²SCAN single point with density of states (18 atoms, 5×5×5 k-mesh, 10×10×10 k-mesh for the density of states, spin-polarised): 92 s on 16 vCPUs (Intel Xeon)."]}}